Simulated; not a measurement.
{"formula": "KHgIBr2", "space_group": "P2_1/m", "property": "effective masses", "method": {"name": "r²SCAN+rVV10 without spin–orbit coupling or phonons, as the bare bands' conductivity masses, averaged over each edge's carriers at 300 K", "program": "The DFT code and BoltzTraP2 26.3.1", "known_error": "In our tests against HSE06 with spin–orbit coupling, r²SCAN's mean masses were 8% off for the electrons of 12 semiconductors and 13% off for the holes of nine, which were mostly too light."}, "notes": ["A carrier's mass is the harmonic mean over directions.", "The distance to the next band is the least at one k-point, among the states within 0.1 eV of the edge.", "Spin–orbit coupling on its heavy atoms can change the masses markedly.", "The remaining notes are on the crystal's structure and ground state.", "The gap of a halide in r²SCAN+rVV10 is typically 25 to 35% too narrow, by our tests."], "caution": "The crystal's structure or ground state is in some doubt; see the notes after the results.", "values": {"electron_mass_mₑ": 0.49, "electron_masses_by_direction_mₑ": {"at 16° from a": 0.33, "along b": 0.58, "at 16° from the normal to the ab plane": 0.75}, "electron_density_of_states_mass_mₑ": 0.5, "effective_density_of_conduction_states_at_300_K_per_cm3": 8.8e+18, "conduction_bottom_at": "Γ", "distance_to_the_next_conduction_band_eV": 0.32, "hole_mass_mₑ": 1.4, "hole_masses_by_direction_mₑ": {"along [101]": 0.73, "along b": 1.7, "at 5° from [10−1]": 4.1}, "hole_density_of_states_mass_mₑ": 2.9, "effective_density_of_valence_states_at_300_K_per_cm3": 1.2e+20, "valence_top_at": "Γ", "distance_to_the_next_valence_band_eV": 0.0}, "structure": {"cell": {"a": 8.137, "b": 6.087, "c": 7.304, "beta": 80.23}, "sites": [["K", "2e", 0.3827, 0.25, 0.2098], ["Hg", "2e", 0.0427, 0.25, 0.6976], ["I", "2e", 0.3733, 0.25, 0.703], ["Br", "2e", 0.7553, 0.25, 0.9102], ["Br", "2e", 0.9753, 0.25, 0.3423]], "relaxed_in": "r²SCAN+rVV10", "starting_structure": "a calculated one from the Alexandria database"}, "ground_state": {"method": "r²SCAN+rVV10", "program": "dft", "energy_above_hull_meV_per_atom": 40, "magnetic_order": "none"}, "notes_on_the_results": {"notes": ["The remaining notes are on the crystal's structure and ground state.", "The crystal's relaxation moved far from the starting structure."]}, "run_times": {"this_property": ["r²SCAN+rVV10 single point with band energies, 6 runs (10 atoms, 32 k-points): from 14 s (bands at 48 k-points) to 41 s (bands at 320 k-points) on 16 vCPUs (Intel Xeon), summing to 2.1 min.", "BoltzTraP2, band interpolation and Boltzmann transport (10 atoms, 8 bands, 810 irreducible k-points): 32 s on 4 vCPUs (AMD EPYC).", "Together these used 36 vCPU-minutes."]}}